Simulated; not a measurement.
{"formula": "NaTl2NpCl6", "space_group": "C2/m", "property": "effective masses", "method": {"name": "r²SCAN+rVV10 without spin–orbit coupling or phonons, as the bare bands' conductivity masses, averaged over each edge's carriers at 300 K", "program": "The DFT code and BoltzTraP2 26.3.1"}, "notes": ["A carrier's mass is the harmonic mean over directions.", "The distance to the next band is the least at one k-point, among the states within 0.1 eV of the edge.", "The masses are averaged over magnetic domains.", "The moments are held in their order, which a real crystal may have lost at 300 K. Another order, even of nearly the same energy, can halve or double a heavy mass.", "Values are capped at 50 mₑ. A heavier mass is only rough, and the interpolation's noise can make it far too light.", "In reality an actinide's 5f bands are much changed by spin–orbit coupling and by correlation, which are left out, so the figures for any edge that is made of them are only a rough guide.", "The remaining notes are on the crystal's structure and ground state.", "A partly filled 5f shell has several states in r²SCAN, and a calculation can end in one that is up to 0.1 eV per atom above the lowest, with another gap and another ranking of the magnetic orders.", "The ground state's moments on neptunium are the spins alone, without the orbital moments that spin–orbit coupling brings. The real moments on neptunium, and their order, may be quite different, or they may vanish.", "r²SCAN puts the filled 5f levels of neptunium too high and the empty ones too low, so the real gap may be much wider than r²SCAN's, as it was by 1.5 to 2 eV in our tests of three dioxides.", "With spin–orbit coupling a gap in r²SCAN+rVV10 is usually too narrow, so it needn't be nearer the real one than the gap without.", "r²SCAN+rVV10 can choose the wrong magnetic order, or give one to a crystal that really has none."], "caution": "Some of these results are doubtful; see the notes after them.", "values": {"electron_mass_mₑ": 9.7, "electron_masses_by_direction_mₑ": {"at 5° from a": 6.2, "along b": 11, "at 5° from the normal to the ab plane": 18}, "electron_density_of_states_mass_mₑ": 6.4, "effective_density_of_conduction_states_at_300_K_per_cm3": 4e+20, "distance_to_the_next_conduction_band_of_its_spin_eV": 0.0, "hole_mass_mₑ": "over 50", "hole_masses_by_direction_mₑ": {"at 7° from the normal to the bc plane": "over 50", "at 7° from c": "over 50", "along b": "over 50"}, "hole_density_of_states_mass_mₑ": 16, "effective_density_of_valence_states_at_300_K_per_cm3": 1.6e+21, "distance_to_the_next_valence_band_of_its_spin_eV": 0.12}, "structure": {"cell": {"a": 12.775, "b": 7.355, "c": 7.649, "beta": 125.16}, "sites": [["Na", "2a", 0, 0, 0], ["Tl", "4i", 0.259, 0, 0.7809], ["Np", "2d", 0, 0.5, 0.5], ["Cl", "4i", 0.2483, 0, 0.3493], ["Cl", "8j", 0.0604, 0.249, 0.8083]], "relaxed_in": "r²SCAN+rVV10", "starting_structure": "a calculated one from the Alexandria database"}, "ground_state": {"method": "r²SCAN+rVV10", "program": "dft", "energy_above_hull_meV_per_atom": 35, "magnetic_order": "antiferromagnetic", "kind_of_order_is_decided_in_this_method": false}, "notes_on_the_results": {"notes": ["Holes: 73 mₑ at 7° from the normal to the bc plane, 170 at 7° from c and 180 along b, with a harmonic mean of 120. Their density-of-states mass, with all bands and valleys, is 15.8 mₑ. At the edge's own wavevector, the next band of its spin lies 0.16 eV lower. Among the states within 0.1 eV of the edge, that vertical distance falls to about 0.12 eV.", "The gap of these bands, 1.78 eV, is well under HSE06's, 3.02, so their edges may be other states than the real ones, or have other shapes.", "The magnetic cell is twice as large as the crystal's primitive cell. That folds the bands, so the next band can be the same one, brought from another wavevector.", "The remaining notes are on the crystal's structure and ground state.", "The magnetic order is undecided, since the orders that were compared may have ended in different structures or states.", "Against the structure on which the magnetic orders were first compared, the lowest one's relaxation strains the crystal by up to 2.0% and shifts atoms by up to 0.07 Å."], "on_the_method": {"known_error": "We have no test on magnets or on bands as narrow as its electrons' and holes', whose masses depend strongly on the functional, and whose real carriers often hop as small polarons."}}, "run_times": {"this_property": ["r²SCAN+rVV10 single point with band energies, 7 runs (20 atoms, 64 k-points, spin-polarised): from 99 s (bands at 1 k-point) to 6.5 min (bands at 320 k-points) on 16 vCPUs, summing to 29 min.", "BoltzTraP2, band interpolation and Boltzmann transport (20 atoms, 16 bands, 512 irreducible k-points): 25 s on 4 vCPUs (AMD EPYC).", "Together these used 7.8 vCPU-hours."]}}